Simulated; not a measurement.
{"fragment": "HCl", "formula": "HCl", "face": "CoAl(110)", "about": "Part of a network of reactions for the thermal atomic layer deposition of CoAl on itself. The slab was cut from the crystal at rev-vdW-DF2's lattice (a = 2.839 Å), and is 6.2 Å thick, with its lowest 50% of atoms held and Al and Co outermost. It's the face that NiAl and RhAl have lowest in rev-vdW-DF2, and its surface energy is 5% above that of CoAl's own lowest, (210), at the middle of the film's range of chemical potentials. In rev-vdW-DF2's tests of this slab with Cl, CO and an adatom, a finer k-mesh than the energies' moved an energy of adsorption by up to 0.02 eV (0.8%), a wider cell (where the site was the same) by 0.006 eV (0.3%), and more held layers by 0.04 eV (1.9%), where the percentages are of those energies' mean size. The clean slab has no moment in rev-vdW-DF2, but r²SCAN+rVV10 has a magnetic state that is 41 meV an atom lower, which isn't used.", "method": "Plane-wave PAW DFT. rev-vdW-DF2 made the structures and vibrations, from starts that learned potentials proposed, and r²SCAN+rVV10, optB88-vdW and RPBE are single points on those structures. optB88-vdW is close kin to rev-vdW-DF2, so their agreement shows little, and RPBE has no dispersion, so it binds large fragments too weakly. A star marks what is adsorbed. Each fragment is alone in its cell on a clean face, where a film that grows is crowded and rough. Energies are electronic, with no zero-point energy unless they say so. The slab is Al32Co32, with its lowest 32 atoms held, in a cell of 0.91 nm² by 25 Å, with a dipole correction. Its k-mesh is 2×2 shifted for structures and 3×3 shifted for energies, which are extrapolated from a Gaussian smearing of 0.2 eV. Each energy had a search for lower electronic states. rev-vdW-DF2's also tested for a magnet, and the other methods have spin only where it found one. Free molecules and solids were relaxed in rev-vdW-DF2 too, in cells and meshes of their own, and each method has one cutoff for them and the slab. Atoms count as bonded within 1.22 times the sum of their covalent radii plus 0.1 Å, and hollows of different stacking aren't told apart. Wavenumbers are with the slab held still, so by the reduced mass the stretch of a bond to one of its atoms is too low, by up to about half where that atom is much the lighter.", "search": "The learned potential PET-MAD relaxed 32 starts, which were made by docking it at random sites. It then tried 16 changes to the lowest. Another learned potential relaxed 48 more starts. DFT relaxed 5 of the proposed structures.", "known_errors": ["Against 9 binding energies of H, O and small molecules on Ru, Rh and Ir, derived from measurements, the mean absolute error was 0.33 eV (29% of the mean size) in rev-vdW-DF2, 0.49 (43%) in r²SCAN+rVV10, 0.33 (29%) in optB88-vdW and 0.29 (25%) in RPBE. In rev-vdW-DF2, all of them were too strong. RPBE's error is mostly that of NH₃ and two alkanes, which it binds too weakly or not at all. In rev-vdW-DF2, 7 differences between them of over 0.2 eV (0.61 on average) were 25% off, and 100% had the right sign. So rev-vdW-DF2 missed our pass mark (0.2 eV and 25%, with differences under 50% off and 85% right in sign). Trends between faces are barely tested. No measured case had a halogen, a precursor or a large ligand, or was on Mo or a compound.", "A random 75 early fragments were searched again, about three times as hard and from another seed. In rev-vdW-DF2 that found a state over 0.1 eV lower (3% of a mean formation energy) in 6 of them, by at most 0.8 eV. The larger ones among them had had about 50 to 65 starts on PET-MAD, where later ones have 112."], "first_starts_that_became_something_else_on_PET-MAD": {"Cl* + H*": 20}, "adsorption_energy_eV": {"reaction": "HCl(g) → HCl*", "rev-vdW-DF2": -0.26, "r²SCAN+rVV10": -0.26, "optB88-vdW": -0.28, "RPBE": -0.01, "range": "0.27 eV, 133% of their mean size (0.02 eV without RPBE)", "signs": "too near zero to tell"}, "desorption": {"about": "Whole, by detailed balance with an ideal gas, assuming that every collision sticks with no barrier, on 15 sites a nm². It may react sooner. The adsorbate's atoms vibrate harmonically on a rigid slab, with imaginary modes and those under 50 cm⁻¹ raised to that, which understates the entropy of what is loosely bound.", "°C": [200, 300, 400], "rev-vdW-DF2_zero_point_change_on_adsorbing_eV": 0.01, "free_energy_of_adsorption_at_10_Pa_eV": {"rev-vdW-DF2": [0.69, 0.88, 1.07], "r²SCAN+rVV10": [0.68, 0.87, 1.06], "optB88-vdW": [0.66, 0.85, 1.04]}, "log10_rate_constant_per_s": {"rev-vdW-DF2": [11.4, 11.8, 12.0], "r²SCAN+rVV10": [11.4, 11.8, 12.0], "optB88-vdW": [11.2, 11.6, 11.8], "range": [0.2, 0.2, 0.2]}, "unbound_at_this_structure_or_too_weakly_bound_for_a_rate_in": ["RPBE"]}, "in_rev-vdW-DF2": {"bonded": "no bond to the slab", "bonds_to_the_slab_Å": "none, and the nearest contact is 2.57 Å", "own_bonds_Å": {"Cl1–H2": 1.33}, "bader_charge_e": -0.12, "bader_charges_e": {"Cl1": -0.35, "H2": 0.23}, "work_function_eV": {"clean": 5.0, "with_it": 5.46}, "largest_move_of_a_slab_atom_Å": 0.02, "wavenumbers_cm-1": "8 21 57 234 333 2284", "poses_and_their_eV_above_it_on_the_structures_mesh": [["no bond to the slab", 0.0], ["Cl to 1 Co", 0.02], ["no bond to the slab", 0.11]], "structure_Å": "Cl1 0.00 0.00 3.30; H2 0.00 0.03 1.97"}, "run_times": ["a search for a fragment's poses with the learned potential PET-MAD (66 atoms): 126 s on 16 vCPUs (AMD EPYC).", "relaxations with a learned potential, and not DFT (66 atoms): 7 s on one shared H100.", "rev-vdW-DF2 relaxation of a slab, 6 runs (64 to 66 atoms): 17 to 104 s each on 16 vCPUs (AMD EPYC).", "rev-vdW-DF2 single point on a slab, with a search for lower electronic states, 4 runs (64 to 66 atoms): 11 to 342 s each on 16 vCPUs (AMD EPYC).", "r²SCAN+rVV10 single point on a slab, with a search for lower electronic states, 2 runs (64 to 66 atoms): 66 to 180 s each on 16 vCPUs (AMD EPYC, Intel Xeon).", "optB88-vdW single point on a slab, with a search for lower electronic states, 2 runs (64 to 66 atoms): 23 to 53 s each on 16 vCPUs (AMD EPYC).", "RPBE single point on a slab, with a search for lower electronic states, 2 runs (64 to 66 atoms): 18 to 28 s each on 16 vCPUs (AMD EPYC, Intel Xeon).", "rev-vdW-DF2 force constants of an adsorbate by finite differences in the DFT code (66 atoms): 170 s on 16 vCPUs (AMD EPYC)."]}